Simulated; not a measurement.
{"formula": "BaNi5", "space_group": "P6/mmm", "property": "Bader charges", "method": {"name": "r²SCAN, with Bader's analysis of the density", "program": "our DFT code", "known_error": "In our tests on over 100 crystals, our DFT code's and VASP's mean charges of an element differed by 0.01 e in the median, and by about 0.3 e at most, in perchlorates, where our DFT code's match a calculation with all the electrons."}, "notes": ["A Bader charge is not an oxidation state: in a salt it's usually smaller, and in an alloy it also counts how the atoms share the space.", "Our own script averages the atoms' charges, and gives any maximum of the density on a bond between two like atoms of a non-metal or metalloid to those atoms.", "Electrons between the atoms, as in an electride, count as an atom's unless the density has a maximum there.", "The remaining notes are on the crystal's structure and ground state.", "r²SCAN can give a metal moments that are too large, or that the real one lacks, and can choose the wrong order."], "structure": {"cell": {"a": 5.15, "c": 3.881}, "sites": [["Ba", "1a", 0, 0, 0], ["Ni", "2c", "1/3", "2/3", 0], ["Ni", "3g", 0.5, 0, 0.5]], "relaxed_in": "r²SCAN", "starting_structure": "a calculated one from the Alexandria database"}, "values": {"mean_charges_e": {"Ba": 1.11, "Ni": -0.22}, "mean_basin_volumes_Å3": {"Ba": 21.4, "Ni": 13.6}}, "ground_state": {"method": "r²SCAN", "program": "our DFT code", "energy_above_hull_meV_per_atom": 132, "magnetic_order": "ferromagnetic"}, "run_times": {"this_property": ["Our DFT code, r²SCAN single point with Bader charges (6 atoms, 1,300 k-points, spin-polarised): 85 s on 4 vCPUs (Intel Xeon)."]}}